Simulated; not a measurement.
{"formula": "CaMg3GeN4", "space_group": "Cm", "property": "point defect", "of": {"defect": "Li on Mg's site", "site": ["Mg", "2a", 0.7895, 0, 0.152]}, "method": {"name": "HSE06 supercell at one k-point, with the atoms held where r²SCAN left them after a search in PBEsol, and corrected for its size", "program": "VASP 6.6.1, with our DFT code for the band gap and the permittivities, and pydefect 0.10.1 for the correction", "known_error": "Only two deep acceptors' levels were checked, which were 0.06 and 0.13 eV deeper than measured; it binds localised holes less deeply than our study in r²SCAN, by up to 2 eV in the widest gaps."}, "notes": ["Only the nearest neighbours are listed, so longer bonds may be left out.", "The remaining notes are on the crystal's structure and ground state.", "The gap in r²SCAN is typically 20 to 30% too narrow, by our tests."], "structure": {"cell": {"a": 11.378, "b": 3.296, "c": 8.249, "beta": 131.99}, "sites": [["Ca", "2a", 0, 0, 0], ["Mg", "2a", 0.1413, 0, 0.7886], ["Mg", "2a", 0.3381, 0, 0.5367], ["Mg", "2a", 0.7895, 0, 0.152], ["Ge", "2a", 0.5856, 0, 0.3785], ["N", "2a", 0.1395, 0, 0.5378], ["N", "2a", 0.3815, 0, 0.1127], ["N", "2a", 0.5566, 0, 0.8377], ["N", "2a", 0.7257, 0, 0.333]], "relaxed_in": "r²SCAN", "starting_structure": "a calculated one, made by putting other elements into a structure from the Materials Project or the Crystallography Open Database and relaxing it with the learned potential PET-OMat"}, "values": {"host_band_gap_eV": 2.32, "stable_charges": [0, -1], "further_charges_may_be_stable": true, "transition_levels": [{"charges": "0/-1", "above_valence_band_eV": 0.56, "below_conduction_band_eV": 1.76}]}, "ground_state": {"method": "r²SCAN", "program": "our DFT code", "energy_above_hull_meV_per_atom": 47, "magnetic_order": "none"}, "notes_on_the_results": {"notes": ["Charges from +1 to −1 were calculated, in a supercell of 72 atoms whose images lie 10.6 Å apart. There, at one mean-value k-point, away from Γ, VASP relaxed ten defect structures with PBEsol, and then, with r²SCAN, the best at each charge that the defect held. A relaxation stops, often at its first step in the second functional, once it is predicted to gain under 4 meV more in the first or 8 meV in the second, and that gain is counted. One that runs out of steps may have up to 50 meV left. The size correction (after Kumagai and Oba) uses a static permittivity of 10.5 to 15.8 by axis. Of three sites it is on the one that is lowest at a charge of −1, by 0.04 and 0.21 eV in PBEsol. Its other charges were started only there, and on another site its levels may differ.", "VASP then ran HSE06 on two of the defect's structures and on the perfect cell, with the atoms held. Those are the states that were stable in r²SCAN or might become so, and the hybrid hasn't tested any other charge. The valence-band top is the perfect cell's highest level, moved by r²SCAN's step from its k-point to the true top, and the gap of 2.3 eV is HSE06's by our DFT code.", "As the Fermi level rises through the gap, the defect's charge goes from 0 to −1. (0/−1) lies 0.56 eV above the valence-band top and 1.76 eV below the conduction-band bottom. No positive state was found to be stable in the gap (but no starting structure put a second hole into the first one's distortion).", "Counting from the valence-band top, the study from r²SCAN's energies, in the same gap, has (0/−1) at 0.73 eV. That study's energy at a charge of 0 isn't plain r²SCAN's, whose self-interaction tends to spread a carrier. The trapped hole's energy is taken from its orbital, as calculated in the same structure without that carrier.", "At a charge of −1, it has 4 N at 2.07 to 2.17 Å, where Mg had 4 N at 2.05 to 2.13 Å. At a charge of 0, with one unpaired electron and 82% of the atoms' spin on three N, it has 4 N at 2.07 to 2.25 Å, where Mg had 4 N at 2.05 to 2.13 Å.", "With self-interaction taken out, the study in r²SCAN traps a hole 0.73 eV from the valence-band top, at a charge of 0. Methods can differ by half an eV or more on such a carrier, even on one structure.", "The remaining notes are on the crystal's structure and ground state.", "The crystal lies 47 meV per atom above another structure of this formula, one built by analogy with a form of CaMg₃SiN₄, in space group I4_1/a."]}, "run_times": {"this_property": ["Our DFT code, r²SCAN single point (9 atoms, 81 k-points): 13 s on 4 vCPUs (Intel Xeon).", "Our DFT code, HSE06 single point with band energies (9 atoms, 81 k-points, bands at 2 k-points): 62 s on 16 vCPUs (Intel Xeon).", "Our DFT code, r²SCAN single point with band energies (9 atoms, 192 k-points, bands at 4 k-points): 18 s on 4 vCPUs (Intel Xeon).", "Our DFT code, r²SCAN DFPT Γ-point phonons, permittivity and Born charges with their ground state (9 atoms, 144 k-points, further k-points of its own for the field's response): 4.3 min on 4 vCPUs (Intel Xeon Platinum 8259CL).", "pydefect, finite-size charge corrections, 16 runs: 2 to 3 s each on 4 vCPUs, summing to 33 s.", "Its runs, timed or not, include those on the perfect crystal, and the semilocal search for the defect's structures."]}}